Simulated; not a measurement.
{"formula": "Ca2MgSb2", "space_group": "Cmc2_1", "property": "spontaneous polarisation and its reversal", "method": {"name": "r²SCAN+rVV10, with a search for a non-polar structure from which the Berry phase could be followed, at 0 K", "program": "The DFT code, with our own scripts for that search", "known_error": "In our tests on eight crystals a second program repeated the reference's energy within about 4 meV per atom, but those references all had sound paths to their crystals, and lay less than 200 meV per atom above them."}, "notes": ["The reference was relaxed with its symmetry held, and is given with its own axes, origin and order of sites.", "Of two far references that were found, DFT was given only the one that a learned potential, PET-OMat, chose after relaxing each itself. No value here is the potential's.", "The values leave out spin–orbit coupling.", "The remaining notes are on the crystal's structure and ground state.", "Without spin–orbit coupling, a narrow gap in r²SCAN+rVV10 of a compound of Sb, Te, Hg or Tl can be too wide as well as too narrow.", "With spin–orbit coupling a gap in r²SCAN+rVV10 is usually too narrow, so it needn't be nearer the real one than the gap without."], "caution": "Some of these results are doubtful; see the notes after them.", "structure": {"cell": {"a": 4.631, "b": 17.309, "c": 7.39}, "sites": [["Ca", "4a", 0, 0.0254, 0], ["Ca", "4a", 0, 0.1987, 0.3209], ["Mg", "4a", 0, 0.4013, 0.1663], ["Sb", "4a", 0, 0.177, 0.767], ["Sb", "4a", 0, 0.4349, 0.7834]], "relaxed_in": "r²SCAN+rVV10", "starting_structure": "a calculated one from the Open Quantum Materials Database"}, "values": {"spontaneous_polarisation_μC_per_cm2": null, "switching_barrier_upper_bound_meV_per_atom": null, "polar_well_depth_upper_bound_meV_per_atom": 40.1, "ideal_switching_field_upper_bound_MV_per_cm": null, "reference_energy_above_the_crystal_meV_per_atom": 40.1, "reference_structure": {"space_group": "Cmcm", "cell": {"a": 4.779, "b": 17.343, "c": 6.889}, "sites": [["Ca", "4a", 0, 0, 0], ["Ca", "4c", 0, 0.1977, 0.25], ["Mg", "4c", 0, 0.404, 0.25], ["Sb", "4c", 0, 0.57, 0.25], ["Sb", "4c", 0, 0.8255, 0.25]]}}, "ground_state": {"method": "r²SCAN+rVV10", "program": "dft", "energy_above_hull_meV_per_atom": 0, "magnetic_order": "none"}, "notes_on_the_results": {"notes": ["No polarisation or barrier is given. The reference is a non-polar structure halfway to the reversed crystal, but it has no gap, or one under 0.15 eV, in r²SCAN+rVV10 (whose gaps are usually too narrow). Each atom is taken straight to a nearby place of its kind in the reversed copy, so routes on which a group turns far, and most on which layers slide, aren't tried.", "The search went on to far references, which take a large shear, or a shift of over 1.2 Å for some atom or 0.56 Å as a root mean square. Their paths' values are printed only for comparison, since a real crystal may well not switch by so long a route.", "A far one, in space group P2_1/c, lies 260 meV per atom above the crystal. Its unrelaxed path's barrier is 308 meV per atom, and it carries 65.8 μC/cm²."]}, "run_times": {"this_property": ["r²SCAN+rVV10 relaxation, 4 runs (10 atoms): from 7 s (72 k-points, 2 steps) to 15 s (72 k-points, 7 steps) on 16 vCPUs (AMD EPYC), summing to 40 s.", "r²SCAN+rVV10 single point, 2 runs (10 atoms): 9 s (144 k-points) and 11 s (360 k-points) on 16 vCPUs (AMD EPYC).", "The learned potential PET-OMat, screening of polarisation-switching paths (10 atoms, 2 paths): 14 s on 4 vCPUs (Intel Xeon).", "r²SCAN+rVV10 single point with band energies (10 atoms, 72 k-points, bands at 145 k-points): 22 s on 16 vCPUs (AMD EPYC).", "r²SCAN+rVV10 single point with band energies (10 atoms, 72 k-points, bands at 20 k-points): 17 s on 4 vCPUs (AMD EPYC).", "r²SCAN+rVV10 single point with Berry-phase polarisation, 10 runs (10 atoms, 196 k-points): 47 to 83 s each on 16 vCPUs (AMD EPYC), summing to 9.4 min.", "r²SCAN+rVV10 single point with Berry-phase polarisation (10 atoms, 196 k-points): 4.1 min on 4 vCPUs (AMD EPYC).", "Together these used 3.2 vCPU-hours."]}}